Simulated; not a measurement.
{"material": "amorphous Ti₀.₆Zn₀.₄O₁.₆ on GaN", "family": "amorphous insulators on GaN and silicon carbide", "design": {"channel": "GaN", "host": "Ti", "guest": "Zn", "share": 0.4, "nitrogen": 0}, "what": "one cell of amorphous Ti₀.₆Zn₀.₄O₁.₆", "formula": "Ti27Zn18O72", "method": "Quenched from the melt with the learned potential PET-MAD, which also gave the vibrations, and relaxed with its cell in r²SCAN (our DFT code). The gap with vibrations is from one snapshot, so its difference from the gap at rest is noisy. A gap is at Γ. It passes over one filled level for every 20 anions, and up to as many empty ones that are spread over fewer than ten atoms. The optical permittivity is from r²SCAN in VASP.", "check_against_measurements": {"summary": "Barriers for holes were compared with 18 photoemission values from three groups, mostly of simple oxides on GaN. A change of insulator within one group's values was 0.63 eV off, against 1.03 eV for predicting no change, but among the metal oxides alone it was hardly better than predicting no change. Barriers for electrons failed the same check (1.6 eV off, no better than no change), and oxynitrides, the interface's own dipole and the other properties are unchecked.", "properties": {"barrier for holes": {"bar": "missed, with an error in a change of 0.63 eV, where 0.5 was allowed and predicting no change gives 1.03", "least_change_taken_as_resolved": "0.65 eV"}}, "failed": {"barrier for electrons": "an error in a change of 1.63 eV, against a bar of 0.50 and 1.60 for predicting no change"}}, "caveats": ["The hybrid's gaps of these glasses can miss those of real films by about 2 eV either way. Silica's is 9.9 eV against a measured 8.9 (Afanas'ev and Stesmans, 2000), and MgO's barriers on GaN are 2.3 eV for holes and 0.1 for electrons, against a measured 1.2 and 2.8 (Supardan and colleagues, 2019)."], "caution": "Some of these results are doubtful; see the notes after them.", "quench_ps": 15.3, "partly_crystallised": false, "density_g_cm3": 4.221, "optical_permittivity_zz": 4.634, "gap_ev": {"r2scan": 3.303, "hse06": 4.609, "dielectric_dependent_pbe0": 5.033, "dielectric_dependent_pbe0_with_vibrations": 4.696}, "cations": {"Ti": {"anions_around": 5.333, "median_bond_angstrom": 1.916}, "Zn": {"anions_around": 4.278, "median_bond_angstrom": 1.98}}, "largest_force_left_ev_angstrom": 0.031, "structure_from_learned_potential": {"lattice_angstrom": [[11.231, 0.0, 0.0], [0.0, 11.231, 0.0], [0.0, 0.0, 11.231]], "sites_fractional": [["O", 0.6589, 0.2239, 0.816], ["O", 0.4601, 0.6492, 0.8281], ["O", 0.2978, 0.5936, 0.2834], ["O", 0.65, 0.4798, 0.8094], ["Ti", 0.4411, 0.6675, 0.3017], ["Ti", 0.3454, 0.0216, 0.9324], ["Ti", 0.4614, 0.5011, 0.7527], ["Ti", 0.403, 0.8573, 0.4859], ["O", 0.0828, 0.2188, 0.6803], ["O", 0.8879, 0.5897, 0.9373], ["O", 0.4311, 0.7013, 0.4606], ["Ti", 0.8047, 0.7401, 0.6333], ["Zn", 0.2165, 0.1089, 0.2192], ["O", 0.171, 0.4603, 0.0667], ["Ti", 0.6151, 0.3531, 0.9231], ["Zn", 0.2968, 0.7377, 0.901], ["Ti", 0.5765, 0.9489, 0.2766], ["O", 0.8875, 0.9606, 0.2463], ["O", 0.8202, 0.6818, 0.4684], ["Ti", 0.0788, 0.0824, 0.776], ["O", 0.0091, 0.8063, 0.3748], ["Ti", 0.779, 0.3344, 0.1276], ["O", 0.6801, 0.8195, 0.2967], ["Ti", 0.5568, 0.43, 0.4464], ["O", 0.166, 0.1124, 0.4602], ["O", 0.5693, 0.5606, 0.3484], ["Ti", 0.7313, 0.4412, 0.6605], ["Zn", 0.6197, 0.0852, 0.0256], ["O", 0.7713, 0.6347, 0.1777], ["O", 0.3331, 0.1857, 0.3233], ["O", 0.0686, 0.4668, 0.7441], ["O", 0.309, 0.4883, 0.7061], ["O", 0.6363, 0.2582, 0.0647], ["Ti", 0.8214, 0.197, 0.8482], ["O", 0.5467, 0.4595, 0.6124], ["O", 0.3, 0.0285, 0.0857], ["O", 0.4082, 0.8751, 0.888], ["O", 0.7265, 0.3877, 0.2609], ["O", 0.7009, 0.0659, 0.3489], ["Ti", 0.697, 0.7821, 0.1098], ["Zn", 0.2041, 0.6173, 0.1295], ["Zn", 0.7509, 0.999, 0.6745], ["O", 0.0008, 0.1778, 0.9081], ["Zn", 0.8283, 0.8674, 0.3997], ["O", 0.9211, 0.4425, 0.1306], ["O", 0.1711, 0.7321, 0.7815], ["O", 0.4391, 0.8519, 0.6448], ["O", 0.7683, 0.8804, 0.5594], ["Zn", 0.924, 0.4526, 0.8362], ["O", 0.6188, 0.4832, 0.0354], ["Zn", 0.3182, 0.205, 0.5011], ["Ti", 0.5227, 0.6076, 0.0099], ["Zn", 0.0861, 0.2677, 0.4486], ["O", 0.149, 0.9466, 0.2691], ["O", 0.149, 0.3826, 0.3246], ["O", 0.9885, 0.7237, 0.6104], ["O", 0.476, 0.1117, 0.9188], ["O", 0.6255, 0.9319, 0.1106], ["Zn", 0.2995, 0.8787, 0.1721], ["Ti", 0.2407, 0.4766, 0.413], ["O", 0.8145, 0.3399, 0.942], ["Zn", 0.7455, 0.641, 0.8508], ["O", 0.4586, 0.3812, 0.8716], ["Ti", 0.5825, 0.1336, 0.4816], ["O", 0.5158, 0.0931, 0.2031], ["O", 0.032, 0.938, 0.8537], ["O", 0.5264, 0.686, 0.152], ["O", 0.247, 0.8798, 0.4807], ["Zn", 0.8526, 0.4089, 0.3774], ["O", 0.6567, 0.7277, 0.7122], ["O", 0.8841, 0.0946, 0.7273], ["O", 0.9585, 0.5373, 0.3594], ["Ti", 0.1772, 0.3536, 0.72], ["Ti", 0.9967, 0.6597, 0.4496], ["O", 0.3788, 0.3092, 0.1135], ["O", 0.4277, 0.8474, 0.2876], ["Ti", 0.4568, 0.235, 0.2372], ["O", 0.2157, 0.3452, 0.5439], ["O", 0.3959, 0.4249, 0.4228], ["O", 0.2325, 0.0696, 0.8224], ["O", 0.0889, 0.1971, 0.1482], ["O", 0.5156, 0.9831, 0.441], ["Ti", 0.909, 0.6057, 0.0978], ["Ti", 0.0433, 0.8254, 0.7348], ["Zn", 0.1696, 0.6003, 0.6729], ["Ti", 0.3052, 0.396, 0.997], ["Ti", 0.8563, 0.1022, 0.3288], ["Ti", 0.1058, 0.9668, 0.4649], ["O", 0.0831, 0.9574, 0.6377], ["O", 0.46, 0.1653, 0.5936], ["O", 0.0351, 0.7, 0.1559], ["Zn", 0.8732, 0.9116, 0.9253], ["Ti", 0.5307, 0.8249, 0.7709], ["O", 0.8021, 0.0741, 0.9638], ["O", 0.8704, 0.8063, 0.7786], ["Ti", 0.9738, 0.1219, 0.0599], ["O", 0.7264, 0.4234, 0.4961], ["O", 0.2335, 0.3204, 0.868], ["O", 0.0279, 0.9732, 0.0708], ["O", 0.2536, 0.7625, 0.063], ["O", 0.6126, 0.9664, 0.7704], ["Ti", 0.02, 0.8671, 0.1993], ["Zn", 0.5262, 0.1246, 0.7513], ["O", 0.9418, 0.0282, 0.4501], ["O", 0.8465, 0.8074, 0.0588], ["O", 0.8233, 0.5668, 0.6844], ["Zn", 0.0733, 0.3678, 0.1703], ["O", 0.9163, 0.2515, 0.4217], ["O", 0.8432, 0.3299, 0.7091], ["Zn", 0.884, 0.2038, 0.5882], ["Zn", 0.7226, 0.6336, 0.3405], ["O", 0.3686, 0.5493, 0.0096], ["O", 0.7056, 0.1463, 0.5753], ["O", 0.6389, 0.7286, 0.9598], ["O", 0.8587, 0.1938, 0.1757], ["O", 0.1526, 0.5894, 0.4996], ["O", 0.5567, 0.2685, 0.3813]]}, "structure_after_r2scan": {"lattice_angstrom": [[11.139, 0.058, -0.374], [0.058, 11.315, 0.07], [-0.374, 0.07, 11.315]], "sites_fractional": [["O", 0.6571, 0.2351, 0.8141], ["O", 0.4572, 0.6493, 0.8348], ["O", 0.3014, 0.5904, 0.2791], ["O", 0.6482, 0.4825, 0.8159], ["Ti", 0.4444, 0.669, 0.3026], ["Ti", 0.3521, 0.0264, 0.9336], ["Ti", 0.4607, 0.5053, 0.7559], ["Ti", 0.4055, 0.8603, 0.4812], ["O", 0.0699, 0.224, 0.6866], ["O", 0.8867, 0.59, 0.9332], ["O", 0.4333, 0.7048, 0.4586], ["Ti", 0.8033, 0.7368, 0.6333], ["Zn", 0.2175, 0.0967, 0.2124], ["O", 0.1655, 0.4546, 0.0524], ["Ti", 0.6157, 0.3483, 0.9293], ["Zn", 0.3083, 0.743, 0.8899], ["Ti", 0.5733, 0.9466, 0.2742], ["O", 0.9018, 0.9968, 0.2179], ["O", 0.8047, 0.675, 0.4703], ["Ti", 0.0705, 0.097, 0.8017], ["O", 0.9703, 0.7838, 0.3409], ["Ti", 0.7722, 0.3503, 0.1386], ["O", 0.6854, 0.8255, 0.2929], ["Ti", 0.5499, 0.4252, 0.4564], ["O", 0.1677, 0.1215, 0.4548], ["O", 0.5639, 0.5544, 0.3607], ["Ti", 0.7248, 0.4359, 0.6752], ["Zn", 0.6223, 0.0916, 0.0372], ["O", 0.7816, 0.6423, 0.1801], ["O", 0.3346, 0.1807, 0.3171], ["O", 0.0699, 0.4813, 0.717], ["O", 0.309, 0.4917, 0.6978], ["O", 0.624, 0.2667, 0.0768], ["Ti", 0.8268, 0.2053, 0.8678], ["O", 0.5433, 0.4637, 0.6171], ["O", 0.3021, 0.0237, 0.0827], ["O", 0.4134, 0.8839, 0.8802], ["O", 0.7288, 0.4169, 0.2699], ["O", 0.7027, 0.06, 0.3492], ["Ti", 0.6984, 0.7865, 0.1148], ["Zn", 0.2098, 0.6101, 0.1139], ["Zn", 0.7556, 0.9989, 0.6767], ["O", 0.9981, 0.1744, 0.9279], ["Zn", 0.8215, 0.8595, 0.4066], ["O", 0.9216, 0.448, 0.1363], ["O", 0.182, 0.7365, 0.7639], ["O", 0.444, 0.8548, 0.6407], ["O", 0.7632, 0.8783, 0.5636], ["Zn", 0.9379, 0.488, 0.8118], ["O", 0.6313, 0.4855, 0.0404], ["Zn", 0.3242, 0.2233, 0.4901], ["Ti", 0.5251, 0.6044, 0.0192], ["Zn", 0.0838, 0.2743, 0.4312], ["O", 0.1508, 0.9263, 0.254], ["O", 0.1427, 0.3898, 0.3142], ["O", 0.9884, 0.7337, 0.5959], ["O", 0.4813, 0.1175, 0.9175], ["O", 0.6173, 0.9318, 0.1095], ["Zn", 0.2925, 0.8699, 0.1586], ["Ti", 0.2371, 0.484, 0.4019], ["O", 0.8007, 0.3363, 0.9629], ["Zn", 0.7309, 0.6365, 0.8592], ["O", 0.4562, 0.387, 0.8732], ["Ti", 0.586, 0.132, 0.4791], ["O", 0.516, 0.0936, 0.2006], ["O", 0.0487, 0.9373, 0.8465], ["O", 0.535, 0.6817, 0.1605], ["O", 0.2468, 0.8818, 0.4742], ["Zn", 0.8419, 0.3858, 0.4035], ["O", 0.6626, 0.7337, 0.7235], ["O", 0.8819, 0.0961, 0.7457], ["O", 0.9415, 0.5176, 0.3853], ["Ti", 0.1703, 0.3581, 0.7055], ["Ti", 0.9808, 0.6548, 0.445], ["O", 0.367, 0.2964, 0.1047], ["O", 0.4282, 0.8456, 0.2821], ["Ti", 0.4548, 0.2321, 0.2341], ["O", 0.2068, 0.3473, 0.5401], ["O", 0.3864, 0.409, 0.4277], ["O", 0.2326, 0.0837, 0.8319], ["O", 0.0752, 0.1857, 0.1631], ["O", 0.5168, 0.9826, 0.4371], ["Ti", 0.9113, 0.6058, 0.0954], ["Ti", 0.0534, 0.833, 0.7212], ["Zn", 0.1793, 0.6085, 0.6549], ["Ti", 0.3028, 0.394, 0.9895], ["Ti", 0.8549, 0.103, 0.3331], ["Ti", 0.1119, 0.9796, 0.4777], ["O", 0.0909, 0.9696, 0.6367], ["O", 0.4686, 0.1691, 0.5866], ["O", 0.0468, 0.6926, 0.1432], ["Zn", 0.9088, 0.8814, 0.9266], ["Ti", 0.5362, 0.8336, 0.7739], ["O", 0.7963, 0.09, 0.9839], ["O", 0.8902, 0.8004, 0.7729], ["Ti", 0.9513, 0.1002, 0.0863], ["O", 0.7174, 0.3975, 0.5145], ["O", 0.2301, 0.3267, 0.8554], ["O", 0.0242, 0.9606, 0.0567], ["O", 0.2678, 0.7508, 0.0484], ["O", 0.6175, 0.9715, 0.7702], ["Ti", 0.0154, 0.8576, 0.1927], ["Zn", 0.5291, 0.1285, 0.7515], ["O", 0.9438, 0.0002, 0.437], ["O", 0.8495, 0.8108, 0.0641], ["O", 0.8173, 0.5636, 0.682], ["Zn", 0.074, 0.357, 0.1523], ["O", 0.9167, 0.235, 0.4402], ["O", 0.8507, 0.337, 0.7354], ["Zn", 0.8933, 0.213, 0.6126], ["Zn", 0.7324, 0.5919, 0.3308], ["O", 0.3751, 0.5389, 0.021], ["O", 0.7149, 0.1435, 0.5736], ["O", 0.6353, 0.7291, 0.9676], ["O", 0.8478, 0.2133, 0.197], ["O", 0.1518, 0.5969, 0.4838], ["O", 0.5587, 0.2685, 0.3777]]}, "notes_on_the_results": {"known_limit": "Against 12 measured cases on GaN and SiC, ten of this method's conduction edges were within about 0.8 eV, as often high as low. MgO's was about 3 eV too low, and that of an oxide of Al and Ti 1.5 eV too high. So a change in the barrier for electrons between insulators was no better than predicting none. "}, "run_times": ["r²SCAN and HSE06 on the channel's crystal in our DFT code (4 atoms): 11 s on 16 vCPUs (Intel Xeon).", "melt, quench and vibrations of the glass with PET-MAD, 6 runs (117 atoms): 964 to 1,126 s each on 4 vCPUs (Intel Xeon).", "r²SCAN relaxation of the glass in our DFT code, 6 runs (117 atoms): 205 to 996 s each on 16 vCPUs (AMD EPYC, Intel Xeon).", "levels of the glass in our DFT code, once with HSE06 and twice with dielectric-dependent PBE0, 6 runs (117 atoms): 366 to 647 s each on 16 vCPUs (AMD EPYC, Intel Xeon).", "melt and quench of the insulator on the channel with PET-MAD, 10 runs (294 atoms): 1,125 to 1,702 s each on 16 vCPUs (AMD EPYC).", "r²SCAN relaxation of the stack in our DFT code, 10 runs (384 atoms): 372 to 814 s each on 16 vCPUs (AMD EPYC, Intel Xeon)."]}